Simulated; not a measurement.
{"formula": "MgMn2S4", "space_group": "P2/m", "property": "dielectric response", "method": {"name": "r²SCAN finite displacements for the vibrations and the Born charges, by forces and Berry phases, and HSE06 perturbation theory for the electronic permittivity, at 0 K, in its magnetic order and averaged over that order's domains", "program": "dft", "known_error": "In our tests of this method on magnetic insulators in which HSE06 gave a value, most of them with a U, the electronic permittivity was typically 5% from the measured one (12 crystals, whose mean errors reached 10%), and the static one typically 7% (15, many measured at room temperature, whose mean errors reached 21%)."}, "notes": ["Perturbation theory here doesn't take r²SCAN with spin, so the electronic permittivity is HSE06's, on the same structure.", "The indices and the reflectance, at normal incidence, hold well below the gap and above the vibrations, and the polarisability is by Clausius and Mossotti's relation. A single permittivity is a mean over directions, and the single index and the reflectance follow from the mean electronic permittivity. The principal indices are listed lowest first, and the birefringence is their spread.", "Tensors have x along a and y in the plane of a and b, and a Born tensor is that of the atom at its site's listed position, with a row for each direction of the field. An element's sites are numbered in the structure's order.", "The listed frequencies are harmonic, at Γ and transverse, with each degenerate set given once. Stability away from Γ wasn't calculated.", "The remaining notes are on the crystal's structure and ground state.", "r²SCAN can choose the wrong magnetic order, or give one to a crystal that really has none."], "caution": "Some of these results are doubtful; see the notes after them.", "structure": {"cell": {"a": 6.032, "b": 3.404, "c": 6.355, "beta": 91.74}, "sites": [["Mg", "1a", 0, 0, 0], ["Mn", "1d", 0.5, 0, 0], ["Mn", "1f", 0, 0.5, 0.5], ["S", "2m", 0.205, 0, 0.6659], ["S", "2n", 0.2886, 0.5, 0.1598]], "relaxed_in": "r²SCAN", "starting_structure": "a calculated one from the Materials Project"}, "values": {"static_permittivity": 33.3, "electronic_permittivity": 9.48, "ionic_permittivity": 23.8, "refractive_index": 3.08, "principal_refractive_indices": [2.726, 2.881, 3.567], "birefringence": 0.841, "reflectance_below_the_gap": 0.26, "electronic_polarisability_Å3_per_formula_unit": 23.0, "static_permittivity_tensor": [[45.9, 0, -9.4], [0, 20.4, 0], [-9.4, 0, 33.5]], "electronic_permittivity_tensor": [[8.05, 0, -0.39], [0, 12.7, 0], [-0.39, 0, 7.67]], "born_charges_e": [{"site": "Mg", "mean": 2.34, "tensor": [[2.72, 0, 1.07], [0, 2.23, 0], [-0.75, 0, 2.08]]}, {"site": "Mn1", "mean": 2.62, "tensor": [[2.19, 0, 1.32], [0, 3.92, 0], [1.28, 0, 1.75]]}, {"site": "Mn2", "mean": 2.49, "tensor": [[1.51, 0, -1.07], [0, 3.96, 0], [-0.75, 0, 1.99]]}, {"site": "S1", "mean": -1.86, "tensor": [[-1.4, 0, -0.28], [0, -2.31, 0], [-0.1, 0, -1.88]]}, {"site": "S2", "mean": -1.86, "tensor": [[-1.81, 0, -0.37], [0, -2.74, 0], [0.21, 0, -1.04]]}], "infrared_active_frequencies_cm-1": [35, 67, 110, 151, 159, 201, 271, 306, 329, 340, 366, 380], "permittivity_that_each_adds": [12.9, 6.12, 0.21, 0.47, 0.44, 0.33, 0.85, 1.59, 0.41, 0.31, 0.08, 0.05], "other_optical_frequencies_cm-1": [181, 228, 247, 266, 269, 311], "highest_polar_longitudinal_frequency_cm-1": 386}, "ground_state": {"method": "r²SCAN", "program": "dft", "energy_above_hull_meV_per_atom": 77, "magnetic_order": "antiferromagnetic"}, "notes_on_the_results": {"notes": ["Of the 23.8 that the ions add to the mean permittivity, 12.9 comes from the vibration at 35 cm⁻¹ (kinetic energy 79% Mn and 16% S) and 6.12 from that at 67 cm⁻¹ (75% Mn and 18% S). The polar vibrations' mean frequency, weighted by what each adds and taken over inverse squares, is 44 cm⁻¹.", "The lowest optical vibration's kinetic energy is 79% Mn and 16% S, and the highest one's 43% Mn, 37% S and 20% Mg.", "Where the gap without exact exchange is narrow or closed, as it is here, HSE06's electronic permittivity can be far off.", "The structure's symmetry forbids piezoelectricity.", "For comparison, the crystal was relaxed again and calculated wholly in PBEsol, with a U of 3.9 eV on Mn. Its volume there is 0.8% larger. Its gap on the k-mesh is then 0.38 eV. That gives a mean electronic permittivity of 16.83 and a static one of 26.4, with the lowest vibration at 67 cm⁻¹. That relaxation, and any run in PBEsol with phonons or Berry phases, count in this record's times, but not in its values.", "The remaining notes are on the crystal's structure and ground state.", "Another structure of this formula, one from the Materials Project in space group Imma, lies 35 meV per atom below the crystal.", "In its magnetic order, a distortion shifts atoms by up to 0.01 Å, which is averaged out in the structure that is given.", "Without a U, the gap in r²SCAN of a compound with moments on an open d shell can be several times too narrow."]}, "run_times": {"this_property": ["r²SCAN finite-difference Γ-point phonons with their ground state, 2 runs (14 atoms, spin-polarised): 5.2 min (100 k-points) and 5.6 min (320 k-points) on 16 vCPUs.", "r²SCAN single point with Berry-phase polarisation, 22 runs (14 atoms, 6×6×6 k-mesh, spin-polarised): 12 to 37 s each on 16 vCPUs, summing to 7.6 min.", "HSE06 single point (14 atoms, 32 k-points, spin-polarised): 18 s on 16 vCPUs (AMD EPYC).", "HSE06 DFPT permittivity and Born charges with their ground state (14 atoms, 32 k-points, further k-points of its own for the field's response, spin-polarised): 14 min on 32 vCPUs (Intel Xeon).", "PBEsol+U single point, 4 runs (14 atoms, spin-polarised): from 4 s (3×3×3 k-mesh, light settings) to 8 s (45 k-points) on 4 vCPUs (AMD EPYC), summing to 23 s.", "PBEsol+U single point, 2 runs (14 atoms, spin-polarised): 9 s (6×6×6 k-mesh) and 11 s (162 k-points) on 16 vCPUs.", "PBEsol+U search for the lowest filling of the orbitals, 2 runs (14 atoms, 16 k-points, spin-polarised, light settings): 3 s each on 4 vCPUs (AMD EPYC).", "PBEsol+U relaxation (14 atoms, 100 k-points, spin-polarised, 7 steps): 11 s on 16 vCPUs (AMD EPYC).", "PBEsol+U single point with band energies, 3 runs (14 atoms, 162 k-points, spin-polarised): from 9 s (bands at 30 k-points) to 19 s (bands at 150 k-points) on 16 vCPUs (AMD EPYC), summing to 39 s.", "PBEsol+U DFPT Γ-point phonons, permittivity and Born charges with their ground state (14 atoms, 162 k-points, further k-points of its own for the field's response, spin-polarised): 1.8 min on 16 vCPUs (AMD EPYC).", "Together these used 13 vCPU-hours."]}}